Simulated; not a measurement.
{"material": "amorphous B₅₆Si₂₂H₁₄O₈ at 1.694 g/cm³", "family": "covalent amorphous films", "design": {"base": "B", "second": "H", "second_percent": 14, "third": "O", "third_percent": 8, "fourth": "Si", "fourth_percent": 22, "packing": 73}, "nominal_atomic_percent": {"B": 56.0, "H": 14.0, "O": 8.0, "Si": 22.0}, "method": "One cell of this glass, which learned potentials quenched from the melt and DFT then relaxed. One cell's values scatter about the glass's. Springs hindered gas molecules from forming while it was hot, and O from bonding to C or H. The density is an input. So fast a quench leaves far more dangling bonds than a real film has, and the composition may really crystallise or unmix. VASP then calculated the cells in r²SCAN+rVV10 at one k-point, without spin. A cell counts as relaxed if no force is over 0.15 eV/Å. A learned potential proposes how the ions follow a strain or a field, and directions in which it slides are pinned. That can leave one cell's modulus a fifth too high. The moduli are Voigt's averages, an upper bound. Neighbours are counted within 0.4 Å of the sum of their covalent radii but not across four-membered rings, and their means are over the atoms other than hydrogen. The mean bond length averages each kind of bond's median, and leaves out bonds to hydrogen. The formation energy is from the elements' crystals and molecules, whose runs had their own cutoff and k-meshes, with no correction. The electrons' responses are plain r²SCAN's. The spectrum is of independent electrons on a finer mesh, with the empty bands raised by HSE06's shift. The index is at 633 nm, from ε∞ in a finite field, with that spectrum's dispersion. A defect's absorption can pull a cell's index below √ε∞.", "check_against_measurements": {"summary": "Against measurements on deposited films, at their measured densities, this method's mean error, and its root-mean-square error in a change, were: Young's modulus 15% high and 31% (9 cases, and 4 with no value); index 31% high and 76% (10 cases, and 7 with no value); dielectric constant κ 4% low and 23% (13 cases, and 1 with no value). Over amorphous materials of all sorts, they were 1% high and 2% for 50 bond lengths, and 1% high and 13% for 53 coordination numbers. The index did no better than predicting no change. No formation energy or thermal conductivity was compared.", "properties": {"Young's modulus": {"bar": "missed, with an error in a change of 31%, against a bar of 22% and 143% for predicting no change", "least_change_taken_as_resolved": "37%"}, "dielectric constant κ": {"bar": "missed, with an error in a change of 23%, against a bar of 15% and 40% for predicting no change", "least_change_taken_as_resolved": "27%"}, "mean bond length": {"bar": "missed, with an error in a change of 2.7% among films, against a bar of 2% and 22% for predicting no change", "least_change_taken_as_resolved": "4%"}, "mean coordination number": {"bar": "missed, with an error in a change of 13% (15% among films), against a bar of 10% and 69% for predicting no change", "least_change_taken_as_resolved": "17%"}}, "failed": {"refractive index": "an error in a change of 76%, against a bar of 3.5% and 18% for predicting no change"}}, "atoms_in_the_cell": {"B": 64, "H": 16, "O": 9, "Si": 25}, "density_g_per_cm3": 1.694, "youngs_modulus_gpa": 82.375, "mean_coordination": 4.827, "mean_bond_length_angstrom": 1.878, "formation_energy_ev_per_atom": -0.091, "pressure_gpa": -2.537, "bulk_modulus_gpa": 46.09, "shear_modulus_gpa": 34.262, "failures": [], "structure_from_the_learned_potential": {"cubic_cell_side_angstrom": 11.506, "positions_angstrom": {"B": [[6.171, 1.706, 3.476], [5.514, 2.855, 0.721], [1.091, 10.129, 3.088], [8.343, 5.587, 0.195], [0.919, 3.506, 3.581], [5.785, 1.683, 7.247], [0.339, 2.071, 9.01], [2.277, 5.406, 1.642], [6.084, 3.401, 4.104], [0.808, 0.702, 9.889], [11.232, 4.646, 9.111], [10.996, 4.176, 7.351], [2.41, 0.72, 1.368], [8.519, 7.266, 8.594], [6.792, 0.558, 6.049], [5.68, 0.413, 4.524], [2.237, 11.272, 10.255], [4.691, 1.984, 4.639], [4.319, 2.301, 6.482], [2.303, 7.196, 3.887], [1.12, 4.639, 8.012], [2.147, 11.03, 4.176], [4.799, 3.673, 5.485], [7.38, 0.729, 4.324], [4.156, 0.484, 1.718], [1.63, 3.983, 5.135], [0.629, 5.118, 2.568], [7.061, 2.008, 0.671], [3.033, 0.804, 3.102], [2.223, 8.212, 9.989], [1.311, 0.351, 2.873], [2.474, 2.919, 10.509], [1.032, 3.567, 6.645], [7.083, 5.396, 9.409], [5.586, 3.412, 7.079], [0.649, 6.502, 3.871], [6.436, 4.221, 5.715], [5.0, 0.742, 6.042], [7.297, 2.644, 6.857], [11.349, 2.413, 7.286], [7.769, 2.435, 3.923], [0.304, 4.9, 4.416], [3.253, 6.549, 2.524], [11.121, 3.2, 10.066], [1.223, 3.589, 9.529], [5.637, 1.608, 1.849], [1.601, 2.801, 8.014], [9.082, 10.495, 0.201], [8.003, 3.461, 5.374], [3.3, 4.539, 4.771], [3.568, 6.091, 4.151], [2.198, 1.285, 11.057], [2.012, 3.866, 2.286], [2.654, 3.287, 3.792], [10.333, 3.094, 8.568], [8.206, 1.728, 5.526], [3.535, 4.731, 2.853], [2.75, 1.936, 7.136], [1.491, 6.777, 2.358], [0.701, 10.608, 9.815], [8.773, 7.972, 11.083], [1.923, 5.867, 5.146], [0.633, 8.985, 9.529], [1.771, 9.63, 10.762]], "H": [[5.187, 9.243, 1.039], [4.044, 7.208, 1.924], [11.254, 7.248, 4.103], [0.116, 9.6, 3.534], [9.108, 7.657, 7.633], [8.017, 11.369, 3.807], [2.081, 7.047, 10.206], [11.172, 8.313, 9.702], [10.817, 5.694, 9.515], [7.176, 11.099, 6.634], [6.602, 5.472, 5.746], [2.403, 5.403, 0.461], [6.134, 5.426, 1.885], [4.372, 11.319, 6.428], [1.025, 7.566, 1.607], [11.173, 5.016, 1.871]], "O": [[7.759, 6.144, 8.473], [8.731, 2.775, 2.949], [8.989, 9.167, 0.189], [3.417, 2.024, 3.862], [8.705, 4.644, 1.085], [8.565, 7.991, 9.739], [8.804, 6.866, 0.362], [2.288, 0.651, 6.932], [7.462, 5.268, 10.695]], "Si": [[0.052, 1.712, 3.674], [8.662, 3.002, 1.333], [1.719, 10.85, 6.165], [10.294, 1.72, 5.643], [5.159, 10.649, 0.536], [4.469, 3.098, 10.477], [10.863, 11.483, 11.502], [2.729, 9.134, 3.636], [7.295, 1.546, 10.2], [4.187, 10.812, 9.846], [5.345, 4.531, 8.786], [7.366, 0.027, 0.524], [1.45, 2.536, 0.916], [3.842, 8.683, 8.832], [10.698, 2.31, 0.318], [4.412, 10.733, 3.414], [1.234, 10.513, 1.105], [5.396, 4.197, 2.306], [5.318, 1.232, 9.141], [10.106, 4.217, 5.539], [8.426, 2.588, 8.525], [1.701, 8.743, 7.762], [1.965, 6.319, 7.154], [4.772, 5.863, 5.709], [4.23, 6.474, 7.901]]}}, "structure_relaxed_by_dft": {"cubic_cell_side_angstrom": 11.506, "positions_angstrom": {"B": [[6.163, 1.764, 3.498], [5.453, 2.72, 0.561], [1.109, 10.156, 3.095], [8.409, 5.587, 0.109], [0.931, 3.476, 3.661], [5.75, 1.689, 7.276], [0.301, 2.085, 9.084], [2.238, 5.397, 1.66], [6.076, 3.434, 4.155], [0.792, 0.713, 9.957], [11.143, 4.657, 9.107], [10.98, 4.159, 7.349], [2.414, 0.732, 1.346], [8.73, 7.054, 8.449], [6.775, 0.631, 6.061], [5.666, 0.455, 4.543], [2.239, 11.291, 10.248], [4.69, 2.009, 4.671], [4.282, 2.318, 6.507], [2.355, 7.222, 3.873], [1.073, 4.684, 8.042], [2.182, 11.09, 4.158], [4.774, 3.672, 5.508], [7.369, 0.762, 4.327], [4.192, 0.546, 1.706], [1.632, 3.964, 5.177], [0.633, 5.173, 2.593], [7.069, 2.014, 0.658], [3.047, 0.834, 3.036], [2.187, 8.164, 10.051], [1.314, 0.358, 2.872], [2.413, 2.975, 10.416], [1.038, 3.565, 6.716], [7.146, 5.333, 9.31], [5.535, 3.403, 7.101], [0.68, 6.49, 3.916], [6.407, 4.209, 5.751], [4.975, 0.758, 6.063], [7.25, 2.65, 6.857], [11.406, 2.39, 7.349], [7.74, 2.455, 3.925], [0.268, 4.907, 4.434], [3.241, 6.559, 2.504], [11.047, 3.225, 10.092], [1.128, 3.712, 9.603], [5.599, 1.787, 1.879], [1.63, 2.84, 8.146], [9.118, 10.499, 0.055], [7.977, 3.516, 5.4], [3.296, 4.576, 4.794], [3.61, 6.093, 4.134], [2.124, 1.278, 11.076], [1.948, 3.87, 2.294], [2.629, 3.307, 3.839], [10.306, 3.084, 8.571], [8.198, 1.781, 5.519], [3.504, 4.724, 2.867], [2.738, 1.947, 7.22], [1.51, 6.818, 2.383], [0.763, 10.599, 9.786], [8.853, 7.945, 10.883], [1.975, 5.876, 5.175], [0.648, 8.967, 9.58], [1.826, 9.637, 10.808]], "H": [[5.22, 9.23, 1.065], [4.043, 7.192, 1.886], [11.318, 7.269, 4.163], [0.136, 9.627, 3.553], [9.428, 7.326, 7.522], [8.004, 11.403, 3.803], [2.091, 7.027, 10.405], [11.162, 8.357, 9.833], [10.696, 5.704, 9.475], [7.193, 11.178, 6.635], [6.546, 5.475, 5.767], [2.344, 5.397, 0.475], [6.153, 5.018, 1.584], [4.354, 11.322, 6.442], [1.062, 7.628, 1.644], [11.164, 5.081, 1.916]], "O": [[7.881, 5.98, 8.341], [8.68, 2.872, 2.977], [8.971, 9.172, 11.45], [3.412, 2.048, 3.85], [8.687, 4.696, 1.084], [8.694, 7.877, 9.532], [8.887, 6.866, 0.216], [2.249, 0.664, 7.008], [7.561, 5.211, 10.591]], "Si": [[0.096, 1.683, 3.761], [8.643, 3.055, 1.343], [1.729, 10.889, 6.164], [10.276, 1.792, 5.701], [5.184, 10.645, 0.585], [4.417, 3.052, 10.353], [10.903, 11.501, 11.451], [2.739, 9.144, 3.539], [7.311, 1.417, 10.167], [4.209, 10.754, 9.919], [5.341, 4.555, 8.771], [7.415, 0.007, 0.527], [1.393, 2.557, 0.888], [3.795, 8.668, 8.872], [10.624, 2.315, 0.34], [4.382, 10.782, 3.463], [1.278, 10.513, 1.105], [5.313, 4.052, 2.349], [5.294, 1.178, 9.153], [10.064, 4.221, 5.532], [8.42, 2.569, 8.526], [1.686, 8.704, 7.847], [1.935, 6.342, 7.198], [4.795, 5.913, 5.704], [4.207, 6.483, 7.919]]}}, "run_times": ["melt and quenches on learned NEPs in LAMMPS, and an anneal on PET-MAD-S 1.6, 6 runs (109 to 114 atoms): 2,849 to 3,878 s each on 4 vCPUs (AMD EPYC, Intel Xeon).", "r²SCAN+rVV10 relaxation in VASP, 6 runs (109 to 114 atoms): 940 to 1,607 s each on 16 vCPUs (AMD EPYC).", "r²SCAN response to a field in VASP, 4 runs (109 to 114 atoms): 1,043 to 2,151 s each on 16 vCPUs (AMD EPYC, Intel Xeon).", "r²SCAN response to a field in VASP (again, by damped steps, as the Born charges had missed their sum rule), 3 runs (109 to 114 atoms): 3,063 to 7,120 s each on 16 vCPUs (AMD EPYC).", "r²SCAN+rVV10 force constants in VASP, 4 runs (109 to 114 atoms): 741 to 1,851 s each on 16 vCPUs (AMD EPYC).", "r²SCAN+rVV10 elastic constants in VASP, 6 runs (109 to 114 atoms): 912 to 1,518 s each on 16 vCPUs (AMD EPYC, Intel Xeon).", "HSE06 levels in VASP, 4 runs (109 to 114 atoms): 72 to 135 s each on 16 vCPUs (AMD EPYC).", "r²SCAN optical spectrum in VASP, 4 runs (109 to 114 atoms): 352 to 511 s each on 16 vCPUs (AMD EPYC).", "r²SCAN response to a field in VASP (again, by damped steps, as the Born charges had missed their sum rule), with no result: 6,869 s on 16 vCPUs (AMD EPYC)."]}